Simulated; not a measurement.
{"formula": "Nb4MoSe10", "space_group": "R3m", "property": "plasma frequency and Fermi velocity", "method": {"name": "r²SCAN+rVV10", "program": "The DFT code and BoltzTraP2 26.3.1", "known_error": "In our tests on 28 metals, its plasma frequencies missed the measured ones by 13% in the median and were mostly too high, most of all in the magnets Fe and FeSn, at 1.7 and 2.6 times the measured."}, "notes": ["BoltzTraP2 interpolated the bands from 3614 irreducible k-points. The sums over the Fermi surface are at 300 K, without spin–orbit coupling. The plasma frequency is Drude's, unscreened. All electrons are taken to have one mean free path λ, which isn't calculated. Correlations that make electrons heavier are left out.", "These are the figures of the magnetic order that is given, and can change much with that order.", "The remaining notes are on the crystal's structure and ground state.", "r²SCAN+rVV10 can give a metal moments that are too large, or that the real one lacks, and can choose the wrong order."], "caution": "The crystal's structure or ground state is in some doubt; see the notes after the results.", "structure": {"cell": {"a": 3.44, "c": 96.853}, "sites": [["Nb", "3a", 0, 0, 0], ["Nb", "3a", 0, 0, 0.201], ["Nb", "3a", 0, 0, 0.4003], ["Nb", "3a", 0, 0, 0.8006], ["Mo", "3a", 0, 0, 0.6006], ["Se", "3a", 0, 0, 0.0497], ["Se", "3a", 0, 0, 0.0844], ["Se", "3a", 0, 0, 0.2506], ["Se", "3a", 0, 0, 0.2839], ["Se", "3a", 0, 0, 0.45], ["Se", "3a", 0, 0, 0.4847], ["Se", "3a", 0, 0, 0.6494], ["Se", "3a", 0, 0, 0.684], ["Se", "3a", 0, 0, 0.8503], ["Se", "3a", 0, 0, 0.885]], "relaxed_in": "r²SCAN+rVV10", "starting_structure": "a calculated one, made by putting other elements into a structure from the Materials Project or the Crystallography Open Database and relaxing it with the learned potential PET-OMat"}, "values": {"plasma_frequency_eV": 1.29, "rms_fermi_velocity_1e5_m_per_s": 2.05, "resistivity_times_mean_free_path_1e-16_ohm_m2": 71.4, "lowest_plasma_frequency_eV": 0.53, "highest_plasma_frequency_eV": 1.53, "resistivity_times_mean_free_path_along_best_axis_1e-16_ohm_m2": 50.0, "resistivity_times_mean_free_path_along_worst_axis_1e-16_ohm_m2": 493, "spin_polarisation_of_current_percent": 15}, "ground_state": {"method": "r²SCAN+rVV10", "program": "dft", "energy_above_hull_meV_per_atom": 11, "magnetic_order": "ferromagnetic", "kind_of_order_is_decided_in_this_method": false}, "notes_on_the_results": {"notes": ["The plasma frequency is 1.53 eV in the ab plane and 0.53 along c, with a root mean square of 1.29.", "The resistivity times λ is 50.0 × 10⁻¹⁶ Ω m² in the ab plane and 493 along c, with a harmonic mean of 71.4.", "The mean plasma frequency is 0.98 eV for the majority spin and 0.84 eV for the minority spin, which add in squares. In these sums the two spins have 0.05 and 0.29 states per eV and atom, with root-mean-square velocities of 4.07 and 1.45 × 10⁵ m/s. With one relaxation time, the current's spin polarisation is 15%, in favour of the majority spin.", "The remaining notes are on the crystal's structure and ground state.", "The crystal's relaxation moved far from the starting structure.", "The magnetic order is undecided, since the lowest states are too close to rank with confidence."]}, "run_times": {"this_property": ["r²SCAN+rVV10 single point with band energies, 19 runs (15 atoms, 392 k-points, spin-polarised): from 50 s (bands at 30 k-points) to 5.1 min (bands at 517 k-points) on 16 vCPUs (AMD EPYC), summing to 55 min.", "BoltzTraP2, band interpolation and Boltzmann transport, 5 runs (15 atoms, 12 bands): from 3 s (30 irreducible k-points) to 11 s (1,290 irreducible k-points) on 4 vCPUs (AMD EPYC), summing to 26 s.", "BoltzTraP2, band interpolation and Boltzmann transport (15 atoms, 12 bands, 3,614 irreducible k-points): 80 s on 32 vCPUs (AMD EPYC).", "Together these used 15 vCPU-hours."]}}